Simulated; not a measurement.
{"what": "The passage of one Au atom through monolayer 1H-WSe₂ with no defect.", "series": ["Metals through monolayer 1H-WSe₂ with no defect (the metal changes)", "Au through monolayer 1H-WSe₂ with no defect, under biaxial tension (the strain changes)", "Au through openings in monolayer 1H-WSe₂ (the opening changes)", "Au through sheets with no defect (the sheet changes)"], "method": "Plane-wave PAW DFT in our DFT code, with a smooth cutoff about 450 eV, Gaussian smearing of 0.01 eV, a dipole correction and a search for lower electronic states at each minimum and top. Structures, and every value that names no other method, are from r²SCAN+rVV10 on Γ alone, at its own lattice constant. The values of HSE06+rVV10, rev-vdW-DF2, RPBE are single points at those structures, and not their own minima or saddles. HSE06's rVV10 has our DFT code's own fitted damping. RPBE has no dispersion. Each value under energies includes the change that r²SCAN+rVV10 gave on a Γ-centred 3×3 k-mesh. The periodic cell is neutral, with one guest, and the sheet free-standing, with no substrate, metal film or field. Energies are static, with no zero-point or thermal terms, and with collinear spin and no spin–orbit coupling.", "search": "The learned potential PET-MAD-S 1.6 proposed the structures: it dropped the atom on up to ten spots of each face (or of one, where they're alike) and put it at 16 random places in the sheet, all within 2.5 Å of the cell's middle, and relaxed 13 ways through, of which 3 had their minima relaxed in DFT. The minima and tops given here were then relaxed in r²SCAN+rVV10, with every atom free and the cell fixed, the tops by a climbing elastic band. The atom was also dropped on any of the usual sites that those lacked in r²SCAN+rVV10 itself. The path is the lowest over all those hops, which may be joined through copies by symmetry. Hops that looked far lower than the highest weren't climbed. No path was tried on which the atom stays behind in place of one of the sheet's, so a lower route may exist. The landings and the path were chosen on the coarser k-mesh. In choosing the deepest minimum, one more within 0.15 eV of the lowest was also compared on the finer one.", "lab_check": "The barriers are unchecked, as we found no measured one for a metal's passage through a known opening. Against related measurements, mostly on supported sheets or bulk crystals, r²SCAN+rVV10 missed two of our marks. Taking a top under the free atom's energy plus 0.3 eV as passable, it gave 4 of 5 reported outcomes (3 of them inferred with DFT's help), but not the only one that was blocked, Au at bilayer silica. For K on graphene it gave a binding 46% (0.46 eV) stronger, and a height just over 7% lower, than those on graphite, against marks of 25% and 7%. It met our marks on 6 bond lengths in graphene's holes (1.2% off on average; 4 are EXAFS fits of N-doped carbon powders) and on adatoms' sites and magnetism (5 of 6 right, but not Co's site).", "known_errors": "The search can miss a lower path or minimum. A second one, with other random starts and twice the effort, moved 5 of 58 random cases' barriers by over 0.1 eV: one down by 0.4 eV (53%), and four up by 8 to 14%. Another learned potential led DFT to a barrier over 0.1 eV lower in 2 of 27 (by 4 to 5%), and to such a deeper minimum in 1 of 28 (by 7% of its binding). Cells about twice as large moved 10 barriers by 0.05 eV on average (1.5% of their mean, but 45% of the smallest), and their binding energies by up to 7%, though the cases that depend most on the k-mesh weren't among them. In 4 cases VASP, on the same structures, differed by up to 0.02 eV in the barrier (at most 8%) and up to 0.13 eV in the binding energy (29% of that one).", "definitions": "A minimum counts if the guest has pulled none of the sheet's atoms from its place, or else only where no other was found. A landing is the lowest such one that an atom dropped from that side relaxed into, which can lie within the sheet, or at which the proposed paths stopped at over 2.2 Å from the middle on that side, if the way from there has the same top. A barrier is the path's top over that landing, so it leaves out the energy to get away again afterwards. The binding energy is the free atom's and the empty sheet's, less that of the deepest minimum that counts, which needn't lie on the path. A height is over the sheet's middle plane, as that lies about the atom. The solid metal is fcc Au.", "empty_sheet": {"cell": "W27Se54", "unstrained_lattice_constant_A": 3.299, "faces_are_alike": true, "widest_straight_channel_radius_to_the_nuclei_A": 1.9, "cell_moment_muB": {"r²SCAN+rVV10": 0.0, "HSE06+rVV10": 0.0, "rev-vdW-DF2": 0.0, "RPBE": 0.0}, "highest_filled_and_lowest_empty_level_from_the_upper_vacuum_eV": {"r²SCAN+rVV10": [-5.34, -3.64], "HSE06+rVV10": [-5.56, -3.5]}}, "free_atom_moment_muB": {"r²SCAN+rVV10": 1.0, "HSE06+rVV10": 1.0, "rev-vdW-DF2": 1.0, "RPBE": 1.0}, "energies": {"barrier_from_above_eV": {"r²SCAN+rVV10": 4.33, "HSE06+rVV10": 4.18, "rev-vdW-DF2": 4.55, "RPBE": 5.22}, "binding_energy_eV": {"r²SCAN+rVV10": 0.95, "HSE06+rVV10": 0.81, "rev-vdW-DF2": 0.86, "RPBE": 0.25}, "top_over_the_free_atom_eV": {"r²SCAN+rVV10": 3.38, "HSE06+rVV10": 3.37, "rev-vdW-DF2": 3.69, "RPBE": 4.96}, "deepest_minimum_over_the_solid_metal_eV": {"r²SCAN+rVV10": 2.87}, "top_over_the_solid_metal_eV": {"r²SCAN+rVV10": 7.2}}, "agreement": {"barrier_from_above": "The 4 functionals span 1.04 eV (24% of r²SCAN+rVV10's value), and agree on the sign.", "binding_energy": "The 4 functionals span 0.70 eV (74% of r²SCAN+rVV10's value), and agree on the sign.", "top_over_the_free_atom": "The 4 functionals span 1.59 eV (47% of r²SCAN+rVV10's value), and agree on the sign."}, "rates": {"about": "log₁₀ of the passages a second of an atom at the upper landing, by Arrhenius's law with an assumed, and not calculated, attempt frequency of 10¹³ per second. It leaves out getting away on the far side, and the atom's leaving by easier ways.", "at_100_C": {"r²SCAN+rVV10": -45.5, "HSE06+rVV10": -43.5, "rev-vdW-DF2": -48.5, "RPBE": -57.5, "spread_in_decades": 14.0}, "at_400_C": {"r²SCAN+rVV10": -19.4, "HSE06+rVV10": -18.3, "rev-vdW-DF2": -21.1, "RPBE": -26.1, "spread_in_decades": 7.8}}, "landing_from_above": {"height_A": 3.78, "nearest_neighbours_A": {"Se": [2.82, 2.83, 2.87]}, "guest_hirshfeld_moment_muB": 0.57, "guest_bader_charge_e": -0.1, "largest_move_of_a_sheet_atom_A": 0.01, "cell_moment_muB": {"r²SCAN+rVV10": 1.0, "HSE06+rVV10": 1.0, "rev-vdW-DF2": 1.0, "RPBE": 1.0}, "highest_filled_and_lowest_empty_level_from_the_upper_vacuum_eV": {"r²SCAN+rVV10": [-5.04, -4.47], "HSE06+rVV10": [-5.08, -4.21]}}, "top_of_the_path": {"height_A": 0.0, "nearest_neighbours_A": {"Se": [2.53, 2.53, 2.69, 2.69], "W": [2.54, 2.59, 2.73]}, "guest_hirshfeld_moment_muB": 0.03, "guest_bader_charge_e": -0.27, "sheet_bonds_opened": ["Se–W from 2.53 to 4.31 Å", "Se–W from 2.53 to 4.31 Å"], "sheet_bonds_made": ["Se–W from 4.16 to 2.65 Å", "Se–W from 4.16 to 2.65 Å"], "largest_move_of_a_sheet_atom_A": 1.6, "cell_moment_muB": {"r²SCAN+rVV10": 1.0, "HSE06+rVV10": 1.0, "rev-vdW-DF2": 1.0, "RPBE": 1.0}, "highest_filled_and_lowest_empty_level_from_the_upper_vacuum_eV": {"r²SCAN+rVV10": [-4.79, -4.32], "HSE06+rVV10": [-5.05, -4.21]}, "energy_of_bending_the_sheet_alone_eV": 6.1}, "path": {"about": "From above to below, in r²SCAN+rVV10, without the finer mesh. Energies count from the landing from above, and the images' include the smearing's entropy.", "steps": [{"minimum_eV": 0.0, "height_A": 3.78, "nearest_neighbours_A": {"Se": [2.82, 2.83, 2.87]}}, {"hop": "climbed", "top_eV": 4.26, "images_height_A": [3.78, 3.33, 2.05, 1.08, 0.0, -1.09, -1.86, -3.22, -3.78], "images_eV": [0.0, 0.45, 2.42, 3.78, 4.26, 3.79, 2.63, 0.7, 0.0], "images_cell_moment_muB": [1.0, 1.0, 1.0, 1.0, 1.0, 1.0, 1.0, 1.0, 1.0]}, {"minimum_eV": 0.0, "height_A": -3.78, "nearest_neighbours_A": {"Se": [2.82, 2.83, 2.87]}}], "higher_paths_tops_eV": [5.09]}, "structures": {"about": "Cartesian positions in Å, from r²SCAN+rVV10, of the guest and of 24 of the sheet's atoms about its way.", "cell": [[14.846, 8.572, 0.0], [-14.846, 8.572, 0.0], [0.0, 0.0, 17.0]], "empty": ["W 3.30 1.90 0.00", "W 0.00 1.90 0.00", "Se 1.65 0.95 1.67", "Se 1.65 0.95 -1.67", "Se 0.00 3.81 1.67", "Se 0.00 3.81 -1.67", "W -3.30 -3.81 0.00", "Se -1.65 -4.76 1.67", "Se -1.65 -4.76 -1.67", "W 0.00 -3.81 0.00", "W -1.65 -0.95 0.00", "Se 0.00 -1.90 1.67", "Se 0.00 -1.90 -1.67", "W 1.65 -0.95 0.00", "Se 3.30 -1.90 1.67", "Se 3.30 -1.90 -1.67", "W -4.95 -0.95 0.00", "Se -3.30 -1.90 1.67", "Se -3.30 -1.90 -1.67", "Se -4.95 0.95 1.67", "Se -4.95 0.95 -1.67", "W -3.30 1.90 0.00", "Se -1.65 0.95 1.67", "Se -1.65 0.95 -1.67"], "landing_from_above": ["Au -0.04 -0.03 3.78", "W 3.31 1.91 -0.01", "W 0.00 1.90 0.01", "Se 1.65 0.95 1.67", "Se 1.65 0.95 -1.66", "Se 0.00 3.81 1.67", "Se 0.00 3.81 -1.66", "W -3.30 -3.81 0.00", "Se -1.65 -4.76 1.67", "Se -1.65 -4.76 -1.67", "W 0.00 -3.82 -0.01", "W -1.65 -0.95 0.01", "Se 0.00 -1.90 1.67", "Se 0.00 -1.90 -1.66", "W 1.65 -0.95 0.01", "Se 3.30 -1.91 1.67", "Se 3.30 -1.90 -1.66", "W -4.95 -0.95 0.00", "Se -3.30 -1.90 1.67", "Se -3.30 -1.90 -1.66", "Se -4.95 0.95 1.66", "Se -4.95 0.95 -1.67", "W -3.31 1.91 -0.01", "Se -1.65 0.95 1.67", "Se -1.65 0.95 -1.66"], "top_of_the_path": ["Au -0.57 -0.58 0.00", "W 3.34 1.89 0.00", "W 0.05 2.07 0.00", "Se 1.71 0.92 1.63", "Se 1.71 0.92 -1.63", "Se 0.02 3.89 1.70", "Se 0.02 3.89 -1.70", "W -3.42 -3.87 0.00", "Se -1.62 -4.68 1.63", "Se -1.62 -4.68 -1.63", "W 0.16 -3.87 0.00", "W -3.08 -0.22 0.00", "Se 0.35 -2.11 1.80", "Se 0.35 -2.11 -1.80", "W 1.97 -1.10 0.00", "Se 3.52 -1.99 1.72", "Se 3.52 -1.99 -1.72", "W -5.36 -1.26 0.00", "Se -3.52 -2.00 1.70", "Se -3.52 -2.00 -1.70", "Se -4.89 0.87 1.59", "Se -4.89 0.87 -1.59", "W -3.29 2.31 0.00", "Se -1.71 1.17 1.69", "Se -1.71 1.17 -1.69"]}, "run_times": ["relaxation with r²SCAN+rVV10 in our DFT code (3 atoms): 8 s on 8 vCPUs (AMD EPYC).", "starting structures, relaxed by the learned potential PET-MAD-S 1.6 (81 atoms): 38 s on 4 vCPUs (AMD EPYC).", "r²SCAN+rVV10 relaxations in our DFT code, with searches for lower electronic states, 9 runs (81 to 82 atoms): 138 to 318 s each on 16 vCPUs (AMD EPYC).", "a search for resting places and paths, by the learned potential PET-MAD-S 1.6 (82 atoms): 874 s on 8 vCPUs (AMD EPYC).", "r²SCAN+rVV10 climbing elastic band in our DFT code, with a search for lower electronic states at its top, 3 runs (82 atoms): 1,661 to 1,949 s each on 16 vCPUs (AMD EPYC).", "single points in our DFT code, with searches for lower electronic states, by r²SCAN+rVV10, rev-vdW-DF2, RPBE, 5 runs (1 to 82 atoms): 32 to 716 s each on 16 vCPUs (AMD EPYC).", "HSE06+rVV10 single point in our DFT code, started from r²SCAN+rVV10's, with searches for lower electronic states, 3 runs (1 to 82 atoms): 14 to 41 s each on one H200.", "single points in our DFT code, with searches for lower electronic states, by r²SCAN+rVV10 (81 atoms): 194 s on 16 vCPUs (AMD EPYC).", "HSE06+rVV10 single point in our DFT code, started from r²SCAN+rVV10's, with searches for lower electronic states (81 atoms): 42 s on one H100.", "r²SCAN+rVV10 relaxation of the solid metal in our DFT code (1 atoms): 7 s on 8 vCPUs (AMD EPYC)."]}